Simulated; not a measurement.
{"formula": "BaFe12O19", "space_group": "P6_3/mmc", "property": "the optical frequencies, with the atoms that move in each", "method": {"name": "lattice dynamics at Γ, starting from the crystal as relaxed in PBEsol", "program": "our DFT code", "run_in": "PBEsol", "as_run": ["Our DFT code calculated the vibrations at Γ by perturbation theory in PBEsol, for the relaxed crystal, in its magnetic order."], "in_general": "The harmonic frequencies at the zone centre of the primitive cell are calculated in the ground state's own method and magnetic order, for a metal or an insulator. They leave out the longitudinal shift, anharmonicity and the rest of the zone, so they can't show that a crystal is stable. Against 15 or more crystals' measurements, r²SCAN's and HSE06's highest frequency was typically 2 or 3% off, more if soft. Our DFT code gives the force constants, or VASP the forces on displaced atoms, from which our own scripts take them. The scripts impose the crystal's symmetry and the acoustic sum rule, and find the modes.", "caveats": ["The ground state's runs didn't search the filling of the open d or f shell, so a state of lower energy, perhaps with a gap, may have been missed."]}, "notes": ["Our DFT code calculated the vibrations at Γ by perturbation theory in PBEsol, for the relaxed crystal, in its magnetic order."], "structure": {"cell": {"a": 5.606, "c": 22.159}, "sites": [["Ba", "2c", "1/3", "2/3", 0.25], ["Fe", "2a", 0, 0, 0], ["Fe", "2b", 0, 0, 0.25], ["Fe", "4f", "1/3", "2/3", 0.5255], ["Fe", "4f", "1/3", "2/3", 0.6921], ["Fe", "12k", 0.1649, 0.3298, 0.1084], ["O", "4e", 0, 0, 0.1537], ["O", "4f", "1/3", "2/3", 0.06], ["O", "6h", 0.8126, 0.6252, 0.25], ["O", "12k", 0.1506, 0.3012, 0.5548], ["O", "12k", 0.4984, -0.0032, 0.1501]], "relaxed_in": "PBEsol", "starting_structure": "a measured one from the Crystallography Open Database"}, "values": {"lowest_optical_vibration_at_Γ_in_cm⁻¹": 51, "highest_vibration_at_Γ_without_the_longitudinal_shift_in_cm⁻¹": 681}, "notes_on_the_results": {"notes": ["Optical vibrations at Γ in cm⁻¹, each with the element that has the largest share of its kinetic energy: 51 (×2, 49% Fe), 60 (×2, 71% Fe), 89 (72% Fe), 99 (×2, 68% Fe), 99 (63% Ba), 106 (×2, 65% Ba), 111 (56% Ba), 115 (76% Fe), 122 (×2, 61% Ba), 148 (68% Fe), 165 (70% Fe), 170 (×2, 66% Fe), 171 (×2, 78% Fe), 172 (81% Fe), 172 (×2, 82% Fe), 173 (×2, 84% Fe), 186 (×2, 73% Fe), 188 (87% Fe), 189 (80% Fe), 192 (77% Fe), 196 (×2, 68% Fe), 207 (80% Fe), 211 (69% Fe), 213 (×2, 78% Fe), 216 (72% Fe), 217 (77% Fe), 218 (73% Fe), 223 (83% Fe), 233 (×2, 75% Fe), 234 (×2, 80% Fe), 235 (×2, 78% Fe), 245 (×2, 83% Fe), 252 (×2, 71% Fe), 253 (×2, 90% Fe), 254 (79% Fe), 257 (92% O), 257 (89% O), 273 (79% Fe), 277 (×2, 77% Fe), 280 (70% Fe), 282 (82% Fe), 292 (×2, 94% Fe), 300 (71% Fe), 303 (×2, 79% Fe), 307 (81% Fe), 312 (×2, 82% O), 317 (×2, 69% O), 318 (×2, 74% Fe), 322 (×2, 62% Fe), 329 (×2, 82% Fe), 335 (×2, 81% Fe), 341 (×2, 64% O), 341 (82% Fe), 344 (95% Fe), 350 (×2, 50% O), 359 (95% Fe), 373 (87% O), 374 (87% O), 395 (80% O), 398 (78% O), 406 (×2, 93% O), 406 (×2, 92% O), 408 (92% O), 409 (92% O), 411 (×2, 78% O), 411 (×2, 90% O), 411 (×2, 72% O), 412 (×2, 94% O), 417 (×2, 97% O), 418 (×2, 85% O), 419 (83% O), 421 (82% O), 449 (×2, 95% O), 450 (×2, 95% O), 464 (78% O), 465 (78% O), 467 (×2, 91% O), 467 (×2, 87% O), 472 (×2, 90% O), 472 (×2, 91% O), 473 (×2, 93% O), 473 (×2, 89% O), 500 (81% O), 500 (81% O), 511 (90% O), 512 (90% O), 512 (90% O), 512 (87% O), 514 (90% O), 517 (85% O), 521 (×2, 83% O), 522 (×2, 83% O), 527 (×2, 79% O), 528 (×2, 79% O), 530 (90% O), 536 (90% O), 546 (72% O), 547 (73% O), 560 (×2, 86% O), 560 (×2, 87% O), 561 (×2, 86% O), 561 (×2, 86% O), 566 (83% O), 570 (84% O), 572 (82% O), 577 (83% O), 580 (×2, 92% O), 581 (×2, 91% O), 581 (×2, 92% O), 583 (×2, 88% O), 587 (×2, 93% O), 590 (×2, 91% O), 594 (×2, 84% O), 595 (×2, 84% O), 621 (96% O), 623 (94% O), 626 (97% O), 629 (95% O), 630 (92% O), 632 (93% O), 635 (×2, 87% O), 635 (×2, 87% O), 638 (97% O), 638 (97% O), 681 (99% O), 681 (99% O).", "Each element's frequency in cm⁻¹, if one of its atoms moved in every primitive cell, all in step, with the other atoms held, as a root mean square over sites and directions: Ba 124, Fe 307 and O 482. The root mean square of all the frequencies at Γ, with the three acoustic ones as zero, is 417 cm⁻¹."]}, "run_times": {"this_calculation": ["Our DFT code, PBEsol DFPT Γ-point phonons with their ground state (64 atoms, 243 k-points, spin-polarised): 15 h on 32 vCPUs (AMD EPYC)."]}}